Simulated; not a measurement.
{"step": "SiH3N(CH3)2* → N(CH3)2* + SiH3*", "covered_by": "CO*, 10 in the cell, or 8.6 a nm²", "face": "NiSi(111)", "about": "Part of a network of reactions for the thermal atomic layer deposition of NiSi on itself. The slab was cut from the crystal at rev-vdW-DF2's lattice (a = 5.156, b = 3.364, c = 5.600 Å), and is 8.2 Å thick, with its lowest 57% of atoms held and Ni and Si outermost. In rev-vdW-DF2 it had the lowest surface energy, by only 1 to 3%, of 39 endings of 9 low-index faces that aren't polar, each in its smallest cell, at chemical potentials midway between those of the film's equilibria with its two neighbouring solids. In rev-vdW-DF2's tests of this slab with Cl, CO and an adatom, a finer k-mesh than the energies' moved an energy of adsorption by up to 0.01 eV (0.8%), a wider cell (where the site was the same) by 0.009 eV (0.7%), and more held layers by 0.03 eV (2.3%), where the percentages are of those energies' mean size.", "method": "Plane-wave PAW DFT in our DFT code. rev-vdW-DF2 made the structures and vibrations, from starts that learned potentials proposed, and r²SCAN+rVV10, optB88-vdW and RPBE are single points on those structures. optB88-vdW is close kin to rev-vdW-DF2, so their agreement shows little. RPBE has no dispersion, so it binds large fragments too weakly, to the slab and to each other. A star marks what is adsorbed. Energies are electronic, with no zero-point energy unless they say so. PET-MAD ran with D3 dispersion. The slab is Ni42Si48, with its lowest 51 atoms held, in a cell of 1.16 nm² by 30 Å, with a dipole correction. Its k-mesh is 2×2 shifted for structures and 3×3 shifted for energies, which are extrapolated from a Gaussian smearing of 0.2 eV. Each energy had a search for lower electronic states. rev-vdW-DF2's also tested for a magnet, and the other methods have spin only where it found one. In a bond or a structure the slab's atoms are marked (s) and the layer's (l), and z is from the slab's highest atom under the layer alone. Atoms count as bonded within 1.22 times the sum of their covalent radii plus 0.1 Å, and hollows of different stacking aren't told apart. Wavenumbers are with the slab held still, so by the reduced mass the stretch of a bond to one of its atoms is too low, by up to about half where that atom is much the lighter. The layer is held still too, so the stretch of a heavy atom's bond to one of its light atoms can be several times too low. The layer's copies are spectators, and whatever the equation names is added to them. Every structure has that same count, which stay whole on the slab but are arranged anew, and its energy is taken against the layer alone, as its own search arranged it, which needn't be the lowest way. What is added can squeeze the spectators into the rest of a small cell, which can cost more than on a wide face at this coverage. Only a metal atom that is added, bare or in a complex, may bond to spectators, and not if one of its ligands is their like. Any other bond to one counts as another species, and so as another step. Whether such a layer would form, or last at a process's temperature, isn't tested here. Each reactant and product is at its lowest found, in a cell of its own with the whole layer. But SiH3N(CH3)2* was sought by landing the free molecule, so a lower form may lie behind a barrier. A path may pass through such a form, and the values still count from the given one.", "the_layer_alone_in_rev-vdW-DF2": {"copies_by_their_bonds": {"C to 1 Ni": 6, "C to 2 Si": 2, "C to 1 Ni and 3 Si; O to 1 Si": 2}, "it_rebuilds_the_face": "It moves atoms of the slab by up to about 0.8 Å."}, "search": "The learned potential PET-MAD began 18 scans and 40 guesses with the bonds half made, tried tops in 112 further arrangements of the spectators, and refined the lowest. DFT tried 2 of its lowest paths, and a lower one may exist. Moves between sites, of the spectators too, are taken to be faster than the step.", "known_errors": ["Against 15 barriers of small molecules on Ru, Rh, Ir and NiAl, derived from measurements (three are those of functionals that match molecular beams, one of them RPBE), the mean absolute error was 0.41 eV (46% of the mean size) in rev-vdW-DF2, 0.50 (55%) in r²SCAN+rVV10, 0.35 (39%) in optB88-vdW and 0.16 (18%) in RPBE. On average rev-vdW-DF2 put the 7 from the gas 0.56 eV (77%) too low, the 5 splittings on the surface 0.29 eV (31%) too low and the 3 recombinations 0.28 eV (22%) too high. In rev-vdW-DF2, 29 differences between them of over 0.2 eV (0.87 on average) were 58% off, and 86% had the right sign. So rev-vdW-DF2 missed our pass mark (0.2 eV and 25%, with differences under 50% off and 85% right in sign). RPBE met it. Trends between faces are barely tested. No measured case had a halogen, a precursor or a large ligand, or was on Mo or a silicide.", "That check is of clean faces. Among spectators only two values were checked, water's binding among O on Ru and CO's barrier to burning among O on Rh (with 0.44 of a layer, against the measured 0.5), and the mean absolute error was 0.18 eV (20% of the mean size) in rev-vdW-DF2, 0.33 (37%) in r²SCAN+rVV10, 0.18 (21%) in optB88-vdW and 0.27 (30%) in RPBE. These are too few for a pass.", "A lower arrangement may exist. A fragment that is no step's reactant has seldom had such a start.", "Of 161 random states and tops on covered faces, a search twice as long from another seed found one lower by over 0.1 eV for 29 (18%), by 1.12 eV at most, and only a higher one for 25. It found one for 1 of the 2 that had none.", "In 14 random cases with no spin in the narrower cells, VASP's r²SCAN+rVV10 gave the saddles' heights over their two ends within 0.008 eV of this program's on average (1.0% of their mean size), and 0.04 eV at worst."], "outcome": "On the lowest proposed path DFT couldn't converge this step's saddle, so the barrier is only an estimate, which may be too high or too low. The top is no stationary point: DFT relaxed it with its reacting coordinates held where PET-MAD's path was highest, and with springs on any other bond within the adsorbate that was about to part. ", "top_above_the_reactants_eV": {"clean": {"r²SCAN+rVV10": -0.22, "optB88-vdW": -0.04, "RPBE": -0.11}}, "top_above_the_free_molecule_eV": {"clean": {"rev-vdW-DF2": -1.34, "r²SCAN+rVV10": -1.62, "optB88-vdW": -1.28, "RPBE": -0.19}}, "in_rev-vdW-DF2": {"apart": {"SiH3N(CH3)2*": "no bond to the slab", "SiH3*": "Si to 1 Si"}, "at_the_top": {"bonds_to_the_slab_Å": {"N5–Si(s)": [1.9], "Si10–Ni(s)": [2.23], "Si10–Si(s)": [2.71], "H13–Ni(s)": [1.58]}, "own_bonds_Å": {"C1–N5": 1.5, "N5–C6": 1.48, "N5–Si10": 2.08, "Si10–H11": 1.48, "Si10–H12": 1.48, "Si10–H13": 1.77}, "bader_charge_e": -0.1, "bader_charges_e": {"C1": 0.29, "N5": -1.47, "C6": 0.28, "Si10": 2.15}, "work_function_eV": {"the_layer_alone": 5.61, "with_it": 4.67}, "wavenumbers_cm-1": "106 123 127 201 220 225 279 306 335 372 443 469 514 540 657 790 863 878 930 997 1070 1097 1133 1195 1386 1409 1413 1428 1439 1452 1506 2187 2247 2941 2956 3018 3026 3078 3111", "to_the_nearest_spectators_Å": ["H7–C(l) 2.32", "H9–C(l) 2.37", "H13–O(l) 2.55"], "structure_Å": "C1 0.00 0.00 2.65; H2 -1.01 0.45 2.62; H3 0.26 -0.22 3.70; H4 0.69 0.74 2.25; N5 -0.01 -1.27 1.86; C6 -1.29 -1.94 2.18; H7 -2.13 -1.31 1.87; H8 -1.34 -2.12 3.26; H9 -1.36 -2.90 1.66; Si10 1.26 -2.90 2.00; H11 2.40 -2.42 2.82; H12 0.38 -3.80 2.79; H13 2.28 -3.99 1.04; Si(s) 0.45 -1.25 0.01; Ni(s) 1.43 -3.40 -0.16; C(l) -3.92 0.16 1.70; C(l) -3.44 -3.95 2.02; O(l) 4.76 -3.39 0.98"}}, "notes": ["SiH3N(CH3)2* is bound differently on the clean face (N to 1 Si), so the two faces' values are of unlike states.", "Where a top lies below the reactants or the products, the barrier is only the rise to the higher of those.", "In RPBE the reactant lies above the free molecule at this structure, so barriers and rates from that state mean little there."], "doubts": ["Some of these results are doubtful; see the notes after them."], "notes_on_the_results": {"doubts": ["SiH3N(CH3)2*, with the layer, moves an atom of the slab by about 0.93 Å, so it doesn't simply lie on the face as that was cut.", "In rev-vdW-DF2 1 of 5 starts of SiH3N(CH3)2* on the clean face didn't stay as they were. The lowest of those became SiH2N(CH3)2* + H*, 0.48 eV below the given state, which may be short-lived.", "On PET-MAD 13 of 112 starts of SiH3N(CH3)2* on the clean face broke up, so it may split as it lands. Its state is only the lowest that stayed whole.", "SiH3*, with the layer, moves an atom of the slab by about 0.78 Å, so it doesn't simply lie on the face as that was cut.", "The top, with the layer, moves an atom of the slab by about 1.63 Å, so it doesn't simply lie on the face as that was cut."]}, "run_times": ["a search for a fragment's layers with the learned potential PET-MAD (132 atoms): 4,384 s on 16 vCPUs (AMD EPYC).", "anneals by molecular dynamics, and relaxations with a learned potential, and not DFT (110 atoms): 133 s on one shared H100.", "relaxations with a learned potential, and not DFT (110 atoms): 2 s on one shared H100.", "rev-vdW-DF2 relaxation of a slab in our DFT code, 5 runs (110 atoms): 96 to 243 s each on 16 vCPUs (AMD EPYC).", "rev-vdW-DF2 single point on a slab in our DFT code, with a search for lower electronic states, 4 runs (110 to 123 atoms): 32 to 502 s each on 16 vCPUs (AMD EPYC, Intel Xeon).", "a search for a fragment's poses with the learned potential PET-MAD (103 atoms): 1,214 s on 16 vCPUs (AMD EPYC).", "a search for a step's saddles with the learned potential PET-MAD, 2 runs (103 to 123 atoms): 2,659 to 3,906 s each on 16 vCPUs (AMD EPYC).", "a search for a fragment's poses among spectators with the learned potential PET-MAD (123 atoms): 777 s on 16 vCPUs (AMD EPYC).", "rev-vdW-DF2 search for a saddle and its ends in our DFT code, with the learned potential PET-MAD choosing the steps (123 atoms): 1,128 s on 16 vCPUs (Intel Xeon).", "r²SCAN+rVV10 single point on a slab in our DFT code, with a search for lower electronic states, 2 runs (110 to 123 atoms): 267 to 355 s each on 16 vCPUs (Intel Xeon).", "optB88-vdW single point on a slab in our DFT code, with a search for lower electronic states, 2 runs (110 to 123 atoms): 63 to 148 s each on 16 vCPUs (AMD EPYC, Intel Xeon).", "RPBE single point on a slab in our DFT code, with a search for lower electronic states, 2 runs (110 to 123 atoms): 50 to 80 s each on 16 vCPUs (AMD EPYC, Intel Xeon).", "rev-vdW-DF2 force constants of an adsorbate by finite differences in our DFT code, 3 runs (123 atoms): 571 to 744 s each on 16 vCPUs (AMD EPYC, Intel Xeon)."]}